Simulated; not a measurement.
{"formula": "RbBaPuBr6", "space_group": "P-31c", "property": "Bader charges", "method": {"name": "r²SCAN+U (U = 1 eV on Pu), with Bader's analysis of the density", "program": "our DFT code", "known_error": "In our tests on over 100 crystals, our DFT code's and VASP's mean charges of an element differed by 0.01 e in the median, and by about 0.3 e at most, in perchlorates, where our DFT code's match a calculation with all the electrons."}, "notes": ["A Bader charge is not an oxidation state: in a salt it's usually smaller, and in an alloy it also counts how the atoms share the space.", "Our own script averages the atoms' charges, and gives any maximum of the density on a bond between two like atoms of a non-metal or metalloid to those atoms.", "The values leave out spin–orbit coupling.", "The remaining notes are on the crystal's structure and ground state.", "With spin–orbit coupling a gap in r²SCAN+U is usually too narrow, so it needn't be nearer the real one than the gap without.", "r²SCAN+U can choose the wrong magnetic order, or give one to a crystal that really has none."], "caution": "The crystal's structure or ground state is in some doubt; see the notes after the results.", "values": {"mean_charges_e": {"Rb": 0.88, "Ba": 1.59, "Pu": 1.96, "Br": -0.74}, "mean_basin_volumes_Å3": {"Rb": 30.7, "Ba": 29.2, "Pu": 21.6, "Br": 46.0}}, "structure": {"cell": {"a": 8.087, "c": 13.82}, "sites": [["Rb", "2b", 0, 0, 0], ["Ba", "2c", "1/3", "2/3", 0.25], ["Pu", "2d", "2/3", "1/3", 0.25], ["Br", "12i", 0.0312, 0.3798, 0.6314]], "relaxed_in": "r²SCAN+U (U = 1 eV on Pu)", "starting_structure": "a calculated one from the Alexandria database"}, "ground_state": {"method": "r²SCAN+U", "program": "our DFT code", "energy_above_hull_meV_per_atom": 44, "magnetic_order": "ferromagnetic", "kind_of_order_is_decided_in_this_method": false}, "notes_on_the_results": {"notes": ["The basins leave out 9% of the cell, where the density is under 0.001 electrons per bohr³.", "The remaining notes are on the crystal's structure and ground state.", "The ground state's moments on plutonium are the spins alone, without the orbital moments that spin–orbit coupling brings. The real moments on plutonium, and their order, may be quite different, or they may vanish.", "The magnetic order is undecided, since the lowest states are too close to rank with confidence. The spins lie 8.1 Å or more apart and hardly couple, so they would be paramagnetic at all but the lowest temperatures.", "An order of the f orbitals strains the crystal by up to 0.3% and shifts atoms by up to 0.02 Å, which is averaged out in the structure that is given."]}, "run_times": {"this_property": ["Our DFT code, r²SCAN+U single point with Bader charges (18 atoms, 48 k-points, spin-polarised): 2.2 min on 16 vCPUs (Intel Xeon)."]}}